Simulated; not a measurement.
{"formula": "Co4SbAs3", "space_group": "Pm", "property": "relaxed structure and formation energy", "method": {"name": "r²SCAN", "program": "dft", "known_error": "On magnetic metals in our tests, it missed measured formation enthalpies by 0.08 eV per atom and volumes by 2% on average. Its competing phases and elements may have used any of our builds. Put on one zero, their energies agreed within 0.13 meV per atom in nine of ten, but about one magnetic run in fifty ended in another state."}, "notes": ["A learned potential took the relaxation's first steps, and DFT finished it. No distortion of lower symmetry was looked for, except any that an order of spins or orbitals brings, so the crystal may be unstable against one.", "The values with spin–orbit coupling rest on a further run, with no atom moved and the spins started along c. All the others leave it out.", "The hull is built from a list of measured and predicted phases of these elements, in the same method. Most of those were relaxed by a learned potential and then loosely by DFT, which in a few left the potential's cell as it was.", "In our tests the cohesive energies of 22 transition metals missed by 0.4 eV per atom on average, and a compound carries its elements' errors in proportion.", "The states at the Fermi level are averaged over about 0.1 eV.", "A label such as Co1 counts that element's sites, in the structure's order.", "Our list of phases has no other structure of this formula, so none was compared.", "r²SCAN puts the magnetic metals Cr, Fe and Co too low in energy beside many of their compounds, so one that has been made can seem unstable, most of all where that element is among its competing phases. In our tests, the formation energies of CoSb, Co₂P, Zr₂Co, HfCo₂, FeGe, FeSi and Cr₃Si lay about 0.1 to 0.2 eV per atom above measured ones, but those of Pt's alloys with Cr or Fe (CrPt₃, FePt, FePt₃ and Fe₃Pt) lay about as far below."], "caution": "Some of these results are doubtful; see the notes after them.", "values": {"formation_energy_eV_per_atom": -0.104, "energy_above_hull_meV_per_atom": 80, "cohesive_energy_eV_per_atom": 3.86, "band_gap_eV": 0.0, "states_at_fermi_level_per_eV_per_atom": 0.48, "unenhanced_sommerfeld_coefficient_mJ_per_K2_per_mol_of_atoms": 1.14, "density_g_per_cm3": 8.42, "volume_Å3_per_atom": 14.35, "magnetic_order": "ferrimagnetic", "kind_of_order_is_decided_in_this_method": true, "net_moment_μB_per_formula_unit": 0.04, "formation_energy_with_spin_orbit_eV_per_atom": -0.103, "band_gap_with_spin_orbit_eV": 0.0, "states_at_fermi_level_with_spin_orbit_per_eV_per_atom": 0.49, "dimensions_of_bonding": 3, "is_polar": true, "nearest_neighbours_Å": {"Co–As": 2.36, "Co–Sb": 2.51}, "neighbours": {"Co1 and Co2": "5 As at 2.36 to 2.48 Å, 2 Co at 2.49 to 2.56 Å and 1 Sb at 2.52 to 2.53 Å", "Co3 and Co4": "4 As at 2.36 to 2.56 Å, 2 Co at 2.45 to 2.61 Å and 2 Sb at 2.51 Å", "Sb": "6 Co (4 at 2.51, 1 at 2.52 and 1 at 2.53 Å)", "As1": "6 Co (1 at 2.36, 1 at 2.37 and 4 at 2.38 Å)", "As2": "6 Co (2 at 2.46, 3 at 2.48 and 1 at 2.56 Å)", "As3": "6 Co at 2.36 to 2.42 Å"}, "shortest_distances_of_other_pairs_Å": {"Sb–Sb": 3.61}, "lowest_mixture_of_other_formulas": [{"formula": "CoAs2", "space_group": "P2_1/c", "share_of_atoms": 0.375, "formation_energy_eV_per_atom": -0.277, "structure_is_from": "the Materials Project"}, {"formula": "CoSbAs", "space_group": "P2_1/c", "share_of_atoms": 0.375, "formation_energy_eV_per_atom": -0.212, "structure_is_by_analogy": true}, {"formula": "Co", "share_of_atoms": 0.25}], "energy_above_that_mixture_meV_per_atom": 80}, "structure": {"cell": {"a": 5.048, "b": 3.614, "c": 6.294, "beta": 90.1}, "sites": [["Co", "1a", 0, 0, 0], ["Co", "1a", 0.4935, 0, 0.012], ["Co", "1b", 0.003, 0.5, 0.4847], ["Co", "1b", 0.4872, 0.5, 0.4663], ["Sb", "1a", 0.7352, 0, 0.6607], ["As", "1a", 0.2351, 0, 0.3251], ["As", "1b", 0.2495, 0.5, 0.8253], ["As", "1b", 0.7557, 0.5, 0.1591]], "relaxed_in": "r²SCAN", "before_relaxation": {"source": "a calculated one from the Open Quantum Materials Database", "space_group": "Pm", "cell": {"a": 5.077, "b": 3.635, "c": 6.283, "beta": 90.08}, "sites": [["Co", "1a", 0, 0, 0], ["Co", "1a", 0.4941, 0, 0.0095], ["Co", "1b", 0.0026, 0.5, 0.4785], ["Co", "1b", 0.4879, 0.5, 0.4665], ["Sb", "1a", 0.739, 0, 0.658], ["As", "1a", 0.2388, 0, 0.3246], ["As", "1b", 0.2491, 0.5, 0.8244], ["As", "1b", 0.7522, 0.5, 0.1546]]}}, "notes_on_the_results": {"notes": ["Through their 5 As, Co1 and Co2 each share a face with 1 Co, edges with 5 Co, and corners with 12 Co (Co–As–Co 97 to 133°). Through their 4 As, Co3 and Co4 each share a face with 1 Co, edges with 2 Co, and corners with 13 Co (Co–As–Co 66 to 133°). That count leaves out Sb.", "The formation energy is relative to ferromagnetic fcc Co (lower in r²SCAN than its usual form), rhombohedral Sb and black As (not its usual form).", "DFT often gives a metal weak moments that the real one lacks, so this one's may not be real."]}, "run_times": {"relaxation_and_ground_state": ["The learned potential PET-OMat, first guess at the structure, which DFT may not use (8 atoms): 11 s on 4 vCPUs (AMD EPYC).", "r²SCAN single point (8 atoms, 80 k-points, spin-polarised): 5.0 min on 4 vCPUs (AMD EPYC).", "r²SCAN relaxation (8 atoms, 300 k-points, spin-polarised, 5 steps): 16 s on 16 vCPUs (AMD EPYC).", "r²SCAN single point (8 atoms, 400 k-points, light settings): 20 s on 4 vCPUs (AMD EPYC).", "r²SCAN single point, 34 runs (spin-polarised): from 14 s (8 atoms, 400 k-points, light settings) to 56 s (16 atoms, 192 k-points, light settings) on 16 vCPUs (AMD EPYC), summing to 15 min.", "r²SCAN single point with band energies (8 atoms, 720 k-points, bands at 514 k-points, spin-polarised): 45 s on 16 vCPUs (AMD EPYC).", "r²SCAN single point with density of states (8 atoms, 160 k-points, 1,280-point k-mesh for the density of states, spin-polarised): 31 s on 16 vCPUs (AMD EPYC).", "r²SCAN+SOC single point with density of states (8 atoms, 160 k-points, 1,280-point k-mesh for the density of states): 79 s on 16 vCPUs (AMD EPYC).", "Together these used 5.1 vCPU-hours."]}}